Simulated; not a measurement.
{"formula": "Ba2ZnIrO6", "space_group": "Fm-3m", "property": "dielectric response", "method": {"name": "r²SCAN finite displacements for the vibrations and the Born charges, by forces and Berry phases, and HSE06 perturbation theory for the electronic permittivity, at 0 K, in its magnetic order and averaged over that order's domains", "program": "dft", "known_error": "In our tests of this method on magnetic insulators in which HSE06 gave a value, most of them with a U, the electronic permittivity was typically 5% from the measured one (12 crystals, whose mean errors reached 10%), and the static one typically 7% (15, many measured at room temperature, whose mean errors reached 21%), but no tested crystal had a moment on a 4d or 5d metal."}, "notes": ["Perturbation theory here doesn't take r²SCAN with spin, so the electronic permittivity is HSE06's, on the same structure.", "The indices and the reflectance, at normal incidence, hold well below the gap and above the vibrations, and the polarisability is by Clausius and Mossotti's relation.", "Tensors have x along a and y in the plane of a and b, and a Born tensor is that of the atom at its site's listed position, with a row for each direction of the field.", "The listed frequencies are harmonic, at Γ and transverse, with each degenerate set given once. Stability away from Γ wasn't calculated.", "The values leave out spin–orbit coupling.", "The remaining notes are on the crystal's structure and ground state.", "The magnetic orders were compared without spin–orbit coupling, which is strong on Ir, and can change which is lowest.", "r²SCAN can choose the wrong magnetic order, or give one to a crystal that really has none."], "caution": "Some of these results are doubtful; see the notes after them.", "values": {"static_permittivity": 25.7, "electronic_permittivity": 5.6, "ionic_permittivity": 20.1, "refractive_index": 2.37, "principal_refractive_indices": [2.367, 2.367, 2.367], "birefringence": 0.0, "reflectance_below_the_gap": 0.165, "electronic_polarisability_Å3_per_formula_unit": 19.2, "static_permittivity_tensor": [[25.7, 0, 0], [0, 25.7, 0], [0, 0, 25.7]], "electronic_permittivity_tensor": [[5.6, 0, 0], [0, 5.6, 0], [0, 0, 5.6]], "born_charges_e": [{"site": "Ba", "mean": 2.78}, {"site": "Zn", "mean": 3.78}, {"site": "Ir", "mean": 6.03}, {"site": "O", "mean": -2.56, "tensor": [[-4.11, 0, 0], [0, -1.79, 0], [0, 0, -1.79]]}], "infrared_active_frequencies_cm-1": [130, 156, 326, 572], "permittivity_that_each_adds": [2.75, 12.3, 3.25, 1.78], "other_optical_frequencies_cm-1": [121, 129, 269, 370, 503, 731], "highest_polar_longitudinal_frequency_cm-1": 690}, "structure": {"cell": {"a": 8.096}, "sites": [["Ba", "8c", 0.25, 0.25, 0.25], ["Zn", "4a", 0, 0, 0], ["Ir", "4b", 0.5, 0.5, 0.5], ["O", "24e", 0.2602, 0, 0]], "relaxed_in": "r²SCAN", "starting_structure": "a calculated one from the Alexandria database"}, "ground_state": {"method": "r²SCAN", "program": "dft", "energy_above_hull_meV_per_atom": 0, "magnetic_order": "antiferromagnetic"}, "notes_on_the_results": {"notes": ["Of the 20.1 that the ions add to the mean permittivity, 12.3 comes from the vibration at 156 cm⁻¹ (kinetic energy 77% Zn and 15% O), 3.25 from that at 326 cm⁻¹ (68% O and 29% Ir) and 2.75 from that at 130 cm⁻¹ (56% Ba and 26% Ir). The polar vibrations' mean frequency, weighted by what each adds and taken over inverse squares, is 168 cm⁻¹.", "The lowest optical vibration's kinetic energy is 100% Ba, and the highest one's 100% O.", "Where the gap without exact exchange is narrow or closed, as it is here, HSE06's electronic permittivity can be far off.", "Whether it has a gap depends on its magnetic state, since it is a metal in at least one other that was tried.", "The structure's symmetry forbids piezoelectricity.", "For comparison, the crystal was relaxed again and calculated wholly in PBEsol, with a U of 2.5 eV on Ir. Its volume there is 2.0% smaller. Its gap on the k-mesh is then 0.47 eV. That gives a mean electronic permittivity of 8.77 and a static one of 28.7, with the lowest vibration at 103 cm⁻¹. That relaxation, and any run in PBEsol with phonons or Berry phases, count in this record's times, but not in its values.", "The remaining notes are on the crystal's structure and ground state.", "Without a U, the gap in r²SCAN of a compound with moments on an open d shell can be several times too narrow."]}, "run_times": {"this_property": ["r²SCAN finite-difference Γ-point phonons with their ground state (20 atoms, 150 k-points, spin-polarised): 3.7 min on 16 vCPUs (Intel Xeon).", "r²SCAN single point with Berry-phase polarisation, 13 runs (20 atoms, 245 k-points, spin-polarised): 9 s to 1.7 min each on 16 vCPUs, summing to 5.5 min.", "HSE06 single point (20 atoms, 36 k-points, spin-polarised): 32 s on 16 vCPUs (Intel Xeon).", "HSE06 DFPT permittivity and Born charges with their ground state (20 atoms, 36 k-points, further k-points of its own for the field's response, spin-polarised): 6.0 min on 32 vCPUs (Intel Xeon).", "PBEsol+U single point, 14 runs (20 atoms, spin-polarised): from 9 s (36 k-points, light settings) to 50 s (256 k-points) on 4 vCPUs (AMD EPYC), summing to 3.8 min.", "PBEsol+U search for the lowest filling of the orbitals, 2 runs (20 atoms, spin-polarised, light settings): 5 s (18 k-points) and 7 s (8 k-points) on 4 vCPUs (AMD EPYC).", "PBEsol+U relaxation (20 atoms, 64 k-points, spin-polarised, 4 steps): 11 s on 16 vCPUs (AMD EPYC).", "PBEsol+U single point with band energies, 2 runs (20 atoms, 150 k-points, spin-polarised): 12 s (bands at 19 k-points) and 22 s (bands at 80 k-points) on 16 vCPUs (AMD EPYC).", "PBEsol+U single point with band energies (20 atoms, 150 k-points, bands at 11 k-points, spin-polarised): 25 s on 4 vCPUs (AMD EPYC).", "PBEsol+U DFPT Γ-point phonons, permittivity and Born charges with their ground state (20 atoms, 150 k-points, further k-points of its own for the field's response, spin-polarised): 83 s on 16 vCPUs (AMD EPYC).", "Together these used 6.7 vCPU-hours."]}}